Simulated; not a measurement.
{"formula": "Mg2NiAu", "space_group": "P4/mmm", "property": "plasma frequency and Fermi velocity", "method": {"name": "r²SCAN", "program": "The DFT code and BoltzTraP2 26.3.1", "known_error": "In our tests on 28 metals, its plasma frequencies missed the measured ones by 13% in the median and were mostly too high, most of all in the magnets Fe and FeSn, at 1.7 and 2.6 times the measured."}, "notes": ["BoltzTraP2 interpolated the bands from 396 irreducible k-points. The sums over the Fermi surface are at 300 K, without spin–orbit coupling. The plasma frequency is Drude's, unscreened. All electrons are taken to have one mean free path λ, which isn't calculated. Correlations that make electrons heavier are left out.", "These are the figures of the magnetic order that is given, and can change much with that order."], "caution": "The crystal's structure or ground state is in some doubt; see the notes after the results.", "structure": {"cell": {"a": 3.126, "c": 6.4}, "sites": [["Mg", "2g", 0, 0, 0.2305], ["Ni", "1c", 0.5, 0.5, 0], ["Au", "1d", 0.5, 0.5, 0.5]], "relaxed_in": "r²SCAN", "starting_structure": "a calculated one from the Alexandria database"}, "values": {"plasma_frequency_eV": 5.92, "rms_fermi_velocity_1e5_m_per_s": 7.4, "resistivity_times_mean_free_path_1e-16_ohm_m2": 11.6, "lowest_plasma_frequency_eV": 5.9, "highest_plasma_frequency_eV": 5.93, "resistivity_times_mean_free_path_along_best_axis_1e-16_ohm_m2": 11.5, "resistivity_times_mean_free_path_along_worst_axis_1e-16_ohm_m2": 11.8}, "ground_state": {"method": "r²SCAN", "program": "dft", "energy_above_hull_meV_per_atom": 78, "magnetic_order": "antiferromagnetic", "kind_of_order_is_decided_in_this_method": false}, "notes_on_the_results": {"notes": ["The plasma frequency is 5.93 eV in the ab plane and 5.90 along c, with a root mean square of 5.92. On their own k-mesh, these sums have 0.38 states per eV and atom at the Fermi level.", "The resistivity times λ is 11.5 × 10⁻¹⁶ Ω m² in the ab plane and 11.8 along c, with a harmonic mean of 11.6.", "The remaining notes are on the crystal's structure and ground state.", "The magnetic order is undecided, since the lowest states are too close to rank with confidence. DFT often gives a metal weak moments that the real one lacks, so this one's may not be real."]}, "run_times": {"this_property": ["r²SCAN single point with band energies, 5 runs (8 atoms, 1,734 k-points, spin-polarised): from 21 s (bands at 180 k-points) to 25 s (bands at 396 k-points) on 16 vCPUs (AMD EPYC), summing to 1.9 min.", "BoltzTraP2, band interpolation and Boltzmann transport, 3 runs (8 atoms, 18 bands): from 27 s (77 irreducible k-points) to 45 s (396 irreducible k-points) on 4 vCPUs (AMD EPYC), summing to 1.8 min.", "Together these used 38 vCPU-minutes."]}}